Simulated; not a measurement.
{"step": "SiH3N(CH3)2* → SiH2N(CH3)2* + H*", "covered_by": "PF3*, 3 in the cell, or 3.1 a nm²", "face": "CsCl-type RuSi(110)", "about": "Part of a network of reactions for the thermal atomic layer deposition of RuSi on itself. The slab was cut from the crystal at rev-vdW-DF2's lattice (a = 2.931 Å), and is 6.3 Å thick, with its lowest 50% of atoms held and Ru and Si outermost. In rev-vdW-DF2 it had the lowest surface energy of 8 endings of 5 low-index faces that aren't polar, each in its smallest cell, at chemical potentials midway between those of the film's equilibria with its two neighbouring solids. In rev-vdW-DF2's tests of this slab with Cl, CO and an adatom, a finer k-mesh than the energies' moved an energy of adsorption by up to 0.03 eV (1.5%), a wider cell (where the site was the same) by 0.02 eV (1.1%), and more held layers by 0.04 eV (2.2%), where the percentages are of those energies' mean size. The film is taken to be this form of the crystal, though it may grow in another, or be amorphous.", "method": "Plane-wave PAW DFT in our DFT code. rev-vdW-DF2 made the structures and vibrations, from starts that learned potentials proposed, and r²SCAN+rVV10, optB88-vdW and RPBE are single points on those structures. optB88-vdW is close kin to rev-vdW-DF2, so their agreement shows little. RPBE has no dispersion, so it binds large fragments too weakly, to the slab and to each other. A star marks what is adsorbed. Energies are electronic, with no zero-point energy unless they say so. PET-MAD ran with D3 dispersion. The slab is Ru32Si32, with its lowest 32 atoms held, in a cell of 0.97 nm² by 25 Å, with a dipole correction. Its k-mesh is 2×2 shifted for structures and 3×3 for energies, which are extrapolated from a Gaussian smearing of 0.2 eV. Each energy had a search for lower electronic states. rev-vdW-DF2's also tested for a magnet, and the other methods have spin only where it found one. In a bond or a structure the slab's atoms are marked (s) and the layer's (l), and z is from the slab's highest atom under the layer alone. Atoms count as bonded within 1.22 times the sum of their covalent radii plus 0.1 Å, and hollows of different stacking aren't told apart. Wavenumbers are with the slab held still, so by the reduced mass the stretch of a bond to one of its atoms is too low, by up to about half where that atom is much the lighter. The layer is held still too, so the stretch of a heavy atom's bond to one of its light atoms can be several times too low. The layer's copies are spectators, and whatever the equation names is added to them. Every structure has that same count, which stay whole on the slab but are arranged anew, and its energy is taken against the layer alone, as its own search arranged it, which needn't be the lowest way. What is added can squeeze the spectators into the rest of a small cell, which can cost more than on a wide face at this coverage. Only a metal atom that is added, bare or in a complex, may bond to spectators, and not if one of its ligands is their like. Any other bond to one counts as another species, and so as another step. Whether such a layer would form, or last at a process's temperature, isn't tested here. Each reactant and product is at its lowest found, in a cell of its own with the whole layer. But SiH3N(CH3)2* was sought by landing the free molecule, so a lower form may lie behind a barrier. A path may pass through such a form, and the values still count from the given one.", "the_layer_alone_in_rev-vdW-DF2": {"copies_by_their_bonds": {"P to 1 Ru": 3}}, "search": "The learned potential PET-MAD began 18 scans and 40 guesses with the bonds half made, tried tops in 80 further arrangements of the spectators, and refined the lowest. DFT tried 2 of its lowest paths, and a lower one may exist. Moves between sites, of the spectators too, are taken to be faster than the step.", "known_errors": ["Against 15 barriers of small molecules on Ru, Rh, Ir and NiAl, derived from measurements (three are those of functionals that match molecular beams, one of them RPBE), the mean absolute error was 0.41 eV (46% of the mean size) in rev-vdW-DF2, 0.50 (55%) in r²SCAN+rVV10, 0.35 (39%) in optB88-vdW and 0.16 (18%) in RPBE. On average rev-vdW-DF2 put the 7 from the gas 0.56 eV (77%) too low, the 5 splittings on the surface 0.29 eV (31%) too low and the 3 recombinations 0.28 eV (22%) too high. In rev-vdW-DF2, 29 differences between them of over 0.2 eV (0.87 on average) were 58% off, and 86% had the right sign. So rev-vdW-DF2 missed our pass mark (0.2 eV and 25%, with differences under 50% off and 85% right in sign). RPBE met it. Trends between faces are barely tested. No measured case had a halogen, a precursor or a large ligand, or was on Mo or a silicide.", "That check is of clean faces. Among spectators only two values were checked, water's binding among O on Ru and CO's barrier to burning among O on Rh (with 0.44 of a layer, against the measured 0.5), and the mean absolute error was 0.18 eV (20% of the mean size) in rev-vdW-DF2, 0.33 (37%) in r²SCAN+rVV10, 0.18 (21%) in optB88-vdW and 0.27 (30%) in RPBE. These are too few for a pass.", "A lower arrangement may exist. A fragment that is no step's reactant has seldom had such a start.", "Of 161 random states and tops on covered faces, a search twice as long from another seed found one lower by over 0.1 eV for 29 (18%), by 1.12 eV at most, and only a higher one for 25. It found one for 1 of the 2 that had none.", "In 14 random cases with no spin in the narrower cells, VASP's r²SCAN+rVV10 gave the saddles' heights over their two ends within 0.008 eV of this program's on average (1.0% of their mean size), and 0.04 eV at worst."], "outcome": "The top is a saddle that was converged on DFT's forces, with a negative curvature along its mode. DFT relaxations from its two sides gave the structures before and after it. Those could stop at 0.05 eV/Å, so either may be a shelf and no true minimum.", "top_above_the_reactants_eV": {"covered": {"rev-vdW-DF2": 0.25, "r²SCAN+rVV10": 0.28, "optB88-vdW": 0.26, "RPBE": 0.18, "range": "0.10 eV, 41% of their mean size (0.03 eV without RPBE)"}, "clean": {"rev-vdW-DF2": 0.13, "r²SCAN+rVV10": 0.17, "optB88-vdW": 0.11, "RPBE": 0.16}}, "top_above_the_free_molecule_eV": {"covered": {"rev-vdW-DF2": -1.3, "r²SCAN+rVV10": -1.44, "optB88-vdW": -1.21, "RPBE": 0.02, "range": "1.46 eV, 147% of their mean size (0.23 eV without RPBE)", "signs": "too near zero to tell"}, "clean": {"rev-vdW-DF2": -1.97, "r²SCAN+rVV10": -2.15, "optB88-vdW": -1.83, "RPBE": -0.73}}, "rise_of_the_top_from_the_clean_face_eV": {"rev-vdW-DF2": 0.68, "r²SCAN+rVV10": 0.71, "optB88-vdW": 0.62, "RPBE": 0.74, "range": "0.12 eV, 17% of their mean size (0.09 eV without RPBE)", "signs": "agree"}, "entrance": "PET-MAD pressed the molecule through the layer onto the slab and lifted it off in several ways, and DFT relaxed only the highest point of the lowest one or two, with the height of its centre held and springs that keep its bonds from stretching far, which can raise it. A point whose layer then moved by over 0.8 Å is passed over, so the easiest way in may be lower. It lay 2.3 Å from the slab, and at -0.48 eV against the free molecule in rev-vdW-DF2. So no clear barrier over the gas was seen, but the potential may hide one further in.", "rates": {"about": "By transition-state theory, at kT/h over the highest in free energy of the top and the two sides, with no tunnelling, diffusion or count of equivalent paths. Where two fragments meet, a constant is per site, and is to be multiplied by both coverages. The adsorbate's atoms vibrate harmonically on a rigid slab, with imaginary modes and those under 50 cm⁻¹ raised to that, which understates the entropy of what is loosely bound. They leave out the layer's own vibrations and the entropy of its arrangements. The products apart have no energy here, so no rise to them is counted.", "°C": [200, 300, 400], "forward": {"rev-vdW-DF2_zero_point_change_to_the_top_eV": -0.07, "rev-vdW-DF2_prefactor_over_the_top_at_300_°C_per_s": "2.2e+13", "log10_rate_constant_per_s": {"rev-vdW-DF2": [11.4, 11.8, 12.1], "r²SCAN+rVV10": [11.0, 11.5, 11.8], "optB88-vdW": [11.3, 11.7, 12.0], "RPBE": [12.1, 12.4, 12.6], "range": [1.1, 0.9, 0.8], "range_without_RPBE": [0.4, 0.3, 0.3]}}, "from_the_gas": {"about": "Of an ideal gas that is trapped at every collision, and then either leaves or takes this step, on 15 sites a nm². It assumes a free way to where the path begins, which may be a ready hole in the layer, so the real chance may be orders of magnitude lower.", "collisions_per_site_and_s_at_10_Pa": [9300.0, 8500.0, 7800.0], "log10_chance_per_collision_if_the_way_in_is_free": {"rev-vdW-DF2": [0.0, 0.0, 0.0], "r²SCAN+rVV10": [0.0, 0.0, 0.0], "optB88-vdW": [0.0, 0.0, 0.0], "RPBE": [-4.9, -4.8, -4.7], "range": [4.9, 4.8, 4.7], "range_without_RPBE": [0.0, 0.0, 0.0]}}}, "in_rev-vdW-DF2": {"apart": {"SiH3N(CH3)2*": "Si to 2 Ru; H to 1 Ru (×2)", "H*": "H to 1 Ru"}, "along_the_path": {"before": {"eV_against_the_top_on_the_structures_mesh": -0.24, "parting_Si10–H13_Å": 1.84, "bonded": "Si to 2 Ru and 1 Si; H to 1 Ru (×2)"}, "top": {"eV_against_the_top_on_the_structures_mesh": 0.0, "parting_Si10–H13_Å": 3.31, "bonded": "Si to 2 Ru and 1 Si; H to 1 Ru; H to 1 Ru and 1 Si"}, "after": {"eV_against_the_top_on_the_structures_mesh": -0.32, "parting_Si10–H13_Å": 3.99, "bonded": "Si to 2 Ru and 1 Si; H to 1 Ru (×2)"}}, "at_the_top": {"bonds_to_the_slab_Å": {"Si10–Ru(s)": [2.38, 2.71], "Si10–Si(s)": [2.85], "H11–Ru(s)": [1.72], "H13–Ru(s)": [1.79], "H13–Si(s)": [1.82]}, "own_bonds_Å": {"C1–N5": 1.45, "N5–C6": 1.46, "N5–Si10": 1.72, "Si10–H11": 1.74, "Si10–H12": 1.49}, "bader_charge_e": -0.05, "bader_charges_e": {"C1": 0.35, "N5": -1.44, "C6": 0.34, "Si10": 2.01}, "work_function_eV": {"the_layer_alone": 5.3, "with_it": 4.67}, "wavenumbers_cm-1": "441i 45 77 107 123 153 196 214 231 279 360 401 411 602 640 666 878 979 1050 1077 1088 1121 1165 1271 1317 1395 1418 1423 1434 1446 1468 1583 2158 2896 2905 2938 2959 3006 3022", "to_the_nearest_spectators_Å": ["H4–F(l) 2.57", "H12–P(l) 2.97", "H11–P(l) 3.12"], "structure_Å": "C1 0.00 0.00 3.48; H2 -0.46 0.00 2.49; H3 -0.38 -0.87 4.04; H4 -0.33 0.91 4.01; N5 1.45 -0.05 3.38; C6 2.11 0.12 4.67; H7 1.91 1.13 5.07; H8 1.73 -0.62 5.40; H9 3.19 -0.01 4.58; Si10 2.38 -0.35 1.97; H11 3.07 1.20 1.60; H12 3.65 -0.85 2.58; H13 -0.17 -2.20 0.94; Si(s) 3.94 -1.36 -0.19; Ru(s) 3.06 1.23 -0.12; Ru(s) 1.50 -1.17 -0.09; Si(s) -1.22 -1.22 -0.17; Ru(s) -0.23 -3.52 -0.27; F(l) -1.53 2.94 3.00; P(l) 6.51 -1.53 2.19; P(l) 4.85 3.69 2.21"}}, "doubts": ["Some of these results are doubtful; see the notes after them."], "notes_on_the_results": {"doubts": ["On PET-MAD 52 of 112 starts of SiH3N(CH3)2* on the clean face broke up, so it may split as it lands. Its state is only the lowest that stayed whole."]}, "run_times": ["a search for a fragment's layers with the learned potential PET-MAD (96 atoms): 1,677 s on 16 vCPUs (AMD EPYC).", "anneals by molecular dynamics, and relaxations with a learned potential, and not DFT (76 atoms): 158 s on one shared H100.", "relaxations with a learned potential, and not DFT (76 atoms): 2 s on one shared H100.", "rev-vdW-DF2 relaxation of a slab in our DFT code, 5 runs (76 atoms): 56 to 277 s each on 16 vCPUs (AMD EPYC, Intel Xeon).", "rev-vdW-DF2 single point on a slab in our DFT code, with a search for lower electronic states, 4 runs (76 to 89 atoms): 26 to 302 s each on 16 vCPUs (AMD EPYC, Intel Xeon).", "a search for a fragment's poses with the learned potential PET-MAD (77 atoms): 728 s on 16 vCPUs (AMD EPYC).", "a search for a step's saddles with the learned potential PET-MAD, 2 runs (77 to 89 atoms): 771 to 1,518 s each on 16 vCPUs (AMD EPYC, Intel Xeon).", "a search for a fragment's poses among spectators with the learned potential PET-MAD (89 atoms): 1,158 s on 16 vCPUs (Intel Xeon).", "rev-vdW-DF2 search for a saddle and its ends in our DFT code, with the learned potential PET-MAD choosing the steps (89 atoms): 628 s on 16 vCPUs (Intel Xeon).", "r²SCAN+rVV10 single point on a slab in our DFT code, with a search for lower electronic states, 2 runs (76 to 89 atoms): 120 to 335 s each on 16 vCPUs (AMD EPYC, Intel Xeon).", "optB88-vdW single point on a slab in our DFT code, with a search for lower electronic states, 2 runs (76 to 89 atoms): 34 to 74 s each on 16 vCPUs (AMD EPYC, Intel Xeon).", "RPBE single point on a slab in our DFT code, with a search for lower electronic states, 2 runs (76 to 89 atoms): 37 to 113 s each on 16 vCPUs (Intel Xeon).", "rev-vdW-DF2 force constants of an adsorbate by finite differences in our DFT code, 3 runs (89 atoms): 706 to 1,083 s each on 16 vCPUs (Intel Xeon)."]}